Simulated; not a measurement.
{"what": "Decomposition of MoO2(acac)2 in the gas", "formula": "MoC10H14O6", "abbreviations": {"Hacac": "acetylacetone (enol), C5H8O2", "acac": "acetylacetonate, C5H7O2"}, "about": "The first step by which one uncharged molecule falls into two, in the gas, which competes with atomic layer deposition. Routes of several steps, chains of radicals, reactions between molecules and those on surfaces weren't searched, and any of them can be far faster. The molecule is a precursor, a co-reactant or a possible by-product of a cycle that deposits a conductor, and may never have been made. Formulas show which atoms are joined, and no multiple bonds.", "method": {"program": "The DFT code, in Gaussian basis sets, with all electrons and scalar relativity (X2C), but for the values that are marked as in plane waves.", "search": "The learned potential OrbMol-v2 searched each species' shapes, conformers and spins. It also ranked the breaking of every bond outside a ring, and the usual eliminations, in which an atom or group moves through a ring of up to six to another that then leaves. It sought the saddles of up to six with low products. DFT followed the loss of each ligand from a metal, and what the potential found likeliest of the rest. Retro-ene steps, those that break two bonds of a ring, and most within one alkyl group weren't searched.", "structures": "The lowest few forms of each low spin, and the saddles, were relaxed in PBE0-D3(BJ), which also gave the harmonic vibrations. That used x2c-TZVPPall on C and H, and the energies' basis on other atoms.", "energies": "Single points on those structures, each with a search for lower electronic states, in x2c-TZVPPall (quadruple zeta from K on) with added diffuse functions, and with no counterpoise correction. Open shells are unrestricted, and so is a singlet where that lowers it. Each species has the spin that is lowest in ωB97M-V, which is the main method, and a saddle has the molecule's. ωB97M(2) is a double hybrid, which can fail badly for a partly filled d shell.", "CCSD(T)": "On restricted Hartree–Fock orbitals, in x2c-TZVPPall, plus MP2's change on going to x2c-QZVPPall with added diffuse functions. Hf to Hg instead have cc-pwCVTZ-PP and cc-pwCVQZ-PP, with core potentials. The valence is correlated, with any shells just under it. It isn't extrapolated to a complete basis.", "plane_waves": "Four functionals that are used on metals' surfaces are shown for comparison, and enter no rate. They are PAW single points on the same structures and spins, with 10 Å or more between periodic images, and cutoffs centred on 510 or 570 eV. RPBE has no dispersion, and optB88-vdW is close kin to rev-vdW-DF2, so their agreement shows little.", "thermal_terms": "An ideal gas of rigid rotors with unscaled harmonic vibrations, in one conformer. The entropy of modes under about 100 cm⁻¹ is damped by Grimme's formula. All the methods share these terms, and the spin–orbit shift.", "charges_and_bond_orders": "Intrinsic charges come from the DFT code's own form of intrinsic atomic orbitals, and bond orders are Wiberg–Mayer indices in similar orbitals.", "rates": "A channel with a saddle has transition-state theory's rate, with no tunnelling. One without is a rough ceiling, as no path was calculated: the equilibrium constant, times the rate at which its products would rejoin at every collision of hard spheres 5 Å across. That ceiling and kT/h cap every channel. A barrier to rejoining, a change of spin or the need to line up can make the real rate lower by powers of ten. Each is then slowed to 100 Pa of N2 by Lindemann and Hinshelwood's formula, with strong collisions and harmonic states. They're forward rates alone, and an error of 10 kJ/mol changes one 8-fold at 300 °C. The shared entropies' error can be tenfold too, and isn't in the spread."}, "check_against_measurements": "A check on 9 measured activation energies (of β-hydride elimination from alkyls of B, Al and Ga, and of the decay of SiH4, Si2H6 and GeH4) missed its marks, as only 5 gave a saddle in PBE0. With ωB97M-V added for such saddles, 9 of the same cases give one, and ωB97M-V is off by a mean of 10 kJ/mol (6.3%), and most on Si2H6, whose saddle lies under its products. Its changes between like molecules are 83% off, and too few are clear for a verdict. On 30 measured transition metals' bond enthalpies (nearly all to F, Cl or methyl, and none of them to Zr or Hf), ωB97M-V is off by a mean of 18 kJ/mol (4.8%), and passes the marks that were set beforehand. Those had too few cases like this molecule's fastest channel to check it. Against 5 measured rates of silanes' and aluminium alkyls' eliminations at high pressure, the rates were off by a mean factor of 18.1 in ωB97M-V, 19.8 in PBE0-D3(BJ) and 86.0 in r²SCAN-D4. As free-energy barriers, in ωB97M-V, 8 differences between them of over 0.2 eV (0.68 on average) were 29% off, and 100% had the right sign. So ωB97M-V missed our pass mark (tenfold, with differences under 50% off and 85% right in sign). No transition metal's rate was checked, nor the slowing at low pressure.", "searched": {"starts_of_the_molecule": 36, "channels_ranked_by_the_learned_potential": 10, "saddles_sought": 2, "saddles_that_it_found": 2}, "doubts": ["Some of these results are doubtful; see the notes after them."], "channels": [{"reaction": "MoO2(acac)2 → MoO2(CH3C(O)CHC(CH2)O) + Hacac", "how": "H moves from C to O through a ring of 6 atoms, and the bond between that O and Mo breaks", "products_less_the_molecule": {"enthalpy_at_298_K_kJ_per_mol": {"ωB97M-V": 201.0, "PBE0-D3(BJ)": 185.3, "r²SCAN-D4": 196.3, "ωB97M(2)": 208.5, "CCSD(T)": 200.1}, "agreement": "They agree on its sign, and span 23 kJ/mol, or 12% of ωB97M-V's.", "the_same_in_plane_waves": {"rev-vdW-DF2": 176.0, "r²SCAN+rVV10": 200.3, "optB88-vdW": 189.0, "RPBE": 120.4}, "spin–orbit_shift_within_those_kJ_per_mol (self-consistent two-component PBE0's)": -0.1, "PBE0-D3(BJ)_entropy_at_298_K_and_1_bar_J_per_mol_K": 188}, "saddle": {"notes": "It's the lowest of 16 tries with the learned potential, refined in PBE0-D3(BJ). Only the potential's own saddle, which lies close by, was followed downhill to both sides. In ωB97M-V's enthalpy it lies below the separate products.", "over_the_molecule": {"enthalpy_at_298_K_kJ_per_mol": {"ωB97M-V": 174.0, "PBE0-D3(BJ)": 160.6, "r²SCAN-D4": 157.9, "ωB97M(2)": 178.2, "CCSD(T)": 177.1}, "agreement": "They agree on its sign, and span 20 kJ/mol, or 12% of ωB97M-V's.", "the_same_in_plane_waves": {"rev-vdW-DF2": 150.1, "r²SCAN+rVV10": 156.3, "optB88-vdW": 155.3, "RPBE": 174.7}, "PBE0-D3(BJ)_entropy_at_298_K_and_1_bar_J_per_mol_K": -32}, "in_PBE0-D3(BJ)": {"imaginary_wavenumber_cm⁻¹": 1040, "breaking": [{"bond": "C–H", "length_Å": 1.542, "PBE0_order": 0.3}, {"bond": "Mo–O", "length_Å": 2.484, "PBE0_order": 0.12}], "forming": [{"bond": "O–H", "length_Å": 1.166, "PBE0_order": 0.47}], "atoms_Å": "Mo 0.000 0.000 0.000; C 1.576 -3.957 -0.824; H 0.881 -4.407 -0.111; H 2.520 -3.809 -0.299; H 1.720 -4.630 -1.666; C 1.032 -2.628 -1.236; O 0.972 -1.776 -0.308; C 0.640 -2.439 -2.573; H 0.708 -3.298 -3.223; C 0.215 -1.256 -3.142; C -0.200 -1.189 -4.570; H -1.232 -0.833 -4.618; H 0.420 -0.464 -5.102; H -0.129 -2.157 -5.060; O 0.174 -0.155 -2.473; C -3.625 -2.233 -1.198; H -3.130 -3.125 -1.587; H -4.506 -2.012 -1.798; H -3.935 -2.457 -0.175; C -2.661 -1.092 -1.173; O -1.573 -1.312 -0.513; C -2.906 0.069 -1.858; H -3.742 0.134 -2.539; C -1.959 1.136 -1.801; C -1.535 1.849 -2.911; H -2.123 1.791 -3.819; H -0.500 0.707 -2.876; H -0.917 2.726 -2.762; O -1.280 1.303 -0.673; O 1.413 0.882 -0.238; O -0.219 -0.013 1.652"}}, "forward_rate_at_300_°C": {"log10_per_s_in_100_Pa_of_N2": {"ωB97M-V": -4.1, "PBE0-D3(BJ)": -2.9, "r²SCAN-D4": -2.7, "ωB97M(2)": -4.5, "CCSD(T)": -4.4}, "in_ωB97M-V": {"at_high_pressure": {"log10_per_s": -4.1, "Arrhenius_energy_kJ_per_mol": 183, "log10_of_the_prefactor_per_s": 12.6}, "log10_of_the_share_of_10_Pa_of_this_reactant_that_this_step_alone_would_split_at_equilibrium": -2.1}}}, {"reaction": "MoO2(acac)2 → MoO2(acac) + acac", "how": "a ligand leaves the metal", "products_less_the_molecule": {"enthalpy_at_298_K_kJ_per_mol": {"ωB97M-V": 296.3, "PBE0-D3(BJ)": 296.6, "r²SCAN-D4": 323.3, "ωB97M(2)": 325.8, "CCSD(T)": 319.5}, "agreement": "They agree on its sign, and span 29 kJ/mol, or 10% of ωB97M-V's.", "the_same_in_plane_waves": {"rev-vdW-DF2": 328.5, "r²SCAN+rVV10": 327.6, "optB88-vdW": 331.1, "RPBE": 245.5}, "spin–orbit_shift_within_those_kJ_per_mol (self-consistent two-component PBE0's)": -0.2, "PBE0-D3(BJ)_entropy_at_298_K_and_1_bar_J_per_mol_K": 220}, "ceiling_on_the_forward_rate_at_300_°C": {"log10_per_s_in_100_Pa_of_N2": {"ωB97M-V": -5.7, "PBE0-D3(BJ)": -5.8, "r²SCAN-D4": -8.2, "ωB97M(2)": -8.4, "CCSD(T)": -7.8}, "in_ωB97M-V": {"at_high_pressure": {"log10_per_s": -5.7, "Arrhenius_energy_kJ_per_mol": 296, "log10_of_the_prefactor_per_s": 21.2}, "log10_of_the_share_of_10_Pa_of_this_reactant_that_this_step_alone_would_split_at_equilibrium": -5.7}}}, {"reaction": "MoO2(acac)2 → MoO(acac)2 + O", "how": "a ligand leaves the metal", "products_less_the_molecule": {"enthalpy_at_298_K_kJ_per_mol": {"ωB97M-V": 485.7, "PBE0-D3(BJ)": 511.1, "r²SCAN-D4": 581.7, "ωB97M(2)": 530.0, "CCSD(T)": 529.2}, "agreement": "They agree on its sign, and span 96 kJ/mol, or 20% of ωB97M-V's.", "the_same_in_plane_waves": {"rev-vdW-DF2": 616.6, "r²SCAN+rVV10": 587.6, "optB88-vdW": 609.4, "RPBE": 561.3}, "spin–orbit_shift_within_those_kJ_per_mol (self-consistent two-component PBE0's)": -1.4, "PBE0-D3(BJ)_entropy_at_298_K_and_1_bar_J_per_mol_K": 143}, "spin": "Reaching the products' lowest spins needs a change of spin, whose crossing wasn't calculated.", "ceiling_on_the_forward_rate_at_300_°C": {"log10_per_s_in_100_Pa_of_N2": {"ωB97M-V": -26.8, "PBE0-D3(BJ)": -29.1, "r²SCAN-D4": -35.6, "ωB97M(2)": -30.9, "CCSD(T)": -30.8}, "in_ωB97M-V": {"at_high_pressure": {"log10_per_s": -26.8, "Arrhenius_energy_kJ_per_mol": 484, "log10_of_the_prefactor_per_s": 17.2}, "log10_of_the_share_of_10_Pa_of_this_reactant_that_this_step_alone_would_split_at_equilibrium": -16.4}}}], "these_channels_together": {"conditions": "10 Pa of the vapour in 100 Pa of N2. In ωB97M-V at 300 °C the fastest is MoO2(acac)2 → MoO2(CH3C(O)CHC(CH2)O) + Hacac, which has the rate of its saddle. It's for single molecules, with no oligomer counted.", "fastest_of_them_at_300_°C": "the same in every method", "log10_of_the_forward_rate_per_s": {"100 °C": {"ωB97M-V": -13.0, "PBE0-D3(BJ)": -11.1, "r²SCAN-D4": -10.8, "ωB97M(2)": -13.6, "CCSD(T)": -13.4}, "200 °C": {"ωB97M-V": -7.6, "PBE0-D3(BJ)": -6.2, "r²SCAN-D4": -5.9, "ωB97M(2)": -8.1, "CCSD(T)": -8.0}, "300 °C": {"ωB97M-V": -4.1, "PBE0-D3(BJ)": -2.9, "r²SCAN-D4": -2.7, "ωB97M(2)": -4.5, "CCSD(T)": -4.4}, "400 °C": {"ωB97M-V": -1.4, "PBE0-D3(BJ)": -0.6, "r²SCAN-D4": -0.4, "ωB97M(2)": -2.0, "CCSD(T)": -1.9}}, "spread_across_methods_in_powers_of_ten": {"100 °C": 2.8, "200 °C": 2.2, "300 °C": 1.8, "400 °C": 1.6}, "°C_at_which_the_forward_rate_reaches_0.01_per_s": {"ωB97M-V": 375, "PBE0-D3(BJ)": 335, "r²SCAN-D4": 325, "ωB97M(2)": 400, "CCSD(T)": 395}, "°C_at_which_MoO2(acac)2 → MoO2(CH3C(O)CHC(CH2)O) + Hacac_alone_would_split_1%_of_10_Pa_of_its_reactant_at_equilibrium": {"ωB97M-V": 305, "PBE0-D3(BJ)": 260, "r²SCAN-D4": 290, "ωB97M(2)": 325, "CCSD(T)": 300}}, "species": [{"species": "MoO2(acac)2", "spin_in_ωB97M-V": "singlet", "in_PBE0-D3(BJ)": {"ligands": [{"ligand": "acac", "count": 2, "distances_Å": {"Mo–O": [2.001, 2.219]}, "summed_bond_order": 0.79, "intrinsic_charge_e": -0.4}, {"ligand": "O", "count": 2, "distances_Å": {"Mo–O": [1.675]}, "summed_bond_order": 1.86, "intrinsic_charge_e": -0.5}], "centre's_charge_e": {"intrinsic": 1.8, "Bader": 2.79}, "dipole_moment_D": 6.83, "highest_filled_level_eV": -7.16, "orbital_gap_eV": 5.05, "zero_point_energy_kJ_per_mol": 611.3, "entropy_at_298_K_J_per_mol_K": 600, "atoms_Å": "Mo 0.000 0.000 0.000; C 1.349 -4.100 -0.066; H 0.668 -4.393 0.735; H 2.317 -3.895 0.394; H 1.449 -4.914 -0.780; C 0.838 -2.852 -0.706; O 0.716 -1.865 0.106; C 0.544 -2.814 -2.052; H 0.686 -3.716 -2.629; C 0.116 -1.648 -2.718; C -0.112 -1.685 -4.198; H -1.105 -1.288 -4.415; H 0.611 -1.024 -4.680; H -0.015 -2.686 -4.612; O -0.080 -0.552 -2.148; C -4.023 -1.893 -0.839; H -3.603 -2.766 -1.342; H -4.921 -1.564 -1.358; H -4.283 -2.202 0.175; C -2.975 -0.825 -0.763; O -1.884 -1.146 -0.244; C -3.262 0.465 -1.254; H -4.233 0.649 -1.687; C -2.378 1.520 -1.169; C -2.759 2.880 -1.650; H -3.771 2.906 -2.047; H -2.052 3.195 -2.420; H -2.671 3.589 -0.825; O -1.192 1.454 -0.683; O 1.434 0.823 -0.265; O -0.302 0.155 1.640"}}, {"species": "MoO2(acac)", "spin_in_ωB97M-V": "doublet", "spins_relaxed_in_DFT": ["doublet"], "in_PBE0-D3(BJ)": {"ligands": [{"ligand": "acac", "count": 1, "distances_Å": {"Mo–O": [2.043, 2.043]}, "summed_bond_order": 0.94, "intrinsic_charge_e": -0.37}, {"ligand": "O", "count": 2, "distances_Å": {"Mo–O": [1.69]}, "summed_bond_order": 1.8, "intrinsic_charge_e": -0.62}], "centre's_charge_e": {"intrinsic": 1.6, "Bader": 2.38}, "atoms_Å": "Mo 0.000 0.000 0.000; C -3.538 -0.348 -2.498; H -4.594 -0.116 -2.388; H -3.415 -1.411 -2.715; H -3.126 0.200 -3.348; C -2.752 -0.009 -1.278; O -1.504 -0.264 -1.357; C -3.381 0.541 -0.163; H -4.445 0.711 -0.215; C -2.720 0.885 1.013; C -3.472 1.470 2.158; H -3.335 0.833 3.035; H -4.533 1.578 1.946; H -3.044 2.444 2.403; O -1.467 0.739 1.213; O 0.628 -1.465 0.563; O 1.102 1.189 -0.479"}}, {"species": "acac", "spin_in_ωB97M-V": "doublet", "in_PBE0-D3(BJ)": {"bond_lengths_Å": {"C–H": [1.08, 1.09], "C–C": [1.46, 1.5], "C–O": [1.22]}, "atoms_Å": "C 0.000 0.000 0.000; H -0.935 0.480 0.280; H 0.037 -1.022 0.381; H 0.848 0.515 0.453; C 0.118 0.008 -1.492; O -0.749 0.499 -2.202; C 1.276 -0.571 -2.166; H 1.235 -0.497 -3.248; C 2.431 -1.211 -1.556; C 3.485 -1.723 -2.500; H 3.055 -2.457 -3.186; H 4.295 -2.178 -1.937; H 3.875 -0.906 -3.112; O 2.542 -1.328 -0.346"}}, {"species": "MoO(acac)2", "spin_in_ωB97M-V": "singlet", "spins_relaxed_in_DFT": ["singlet", "triplet"], "other_low_spins'_electronic_energies_over_it_kJ_per_mol": {"triplet": {"ωB97M-V": 83.4, "PBE0-D3(BJ)": 20.6, "r²SCAN-D4": -19.0, "ωB97M(2)": 76.1}}, "in_PBE0-D3(BJ)": {"ligands": [{"ligand": "acac", "count": 2, "distances_Å": {"Mo–O": [2.08, 2.081]}, "summed_bond_order": 0.88, "intrinsic_charge_e": -0.42}, {"ligand": "O", "count": 1, "distances_Å": {"Mo–O": [1.649]}, "summed_bond_order": 2.06, "intrinsic_charge_e": -0.52}], "centre's_charge_e": {"intrinsic": 1.35, "Bader": 2.12}, "atoms_Å": "Mo 0.000 0.000 0.000; C 1.887 3.843 -0.778; H 2.062 4.171 0.248; H 2.816 3.391 -1.130; H 1.640 4.700 -1.401; C 0.813 2.801 -0.780; O 1.041 1.801 -0.031; C -0.330 2.994 -1.557; H -0.389 3.899 -2.143; C -1.432 2.138 -1.578; C -2.636 2.507 -2.385; H -2.529 3.469 -2.882; H -2.812 1.728 -3.129; H -3.509 2.526 -1.731; O -1.532 1.042 -0.945; C 1.550 -0.773 3.991; H 2.483 -1.199 3.618; H 1.770 0.250 4.302; H 1.201 -1.349 4.845; C 0.556 -0.739 2.874; O 0.906 -0.042 1.872; C -0.649 -1.430 3.005; H -0.813 -1.979 3.921; C -1.686 -1.407 2.072; C -2.967 -2.118 2.376; H -3.792 -1.407 2.307; H -2.964 -2.585 3.358; H -3.137 -2.878 1.610; O -1.664 -0.807 0.953; O 0.687 -1.098 -1.020"}}, {"species": "O", "spin_in_ωB97M-V": "triplet", "other_low_spins'_electronic_energies_over_it_kJ_per_mol": {"broken-symmetry singlet": {"ωB97M-V": 85.8, "PBE0-D3(BJ)": 72.3, "r²SCAN-D4": 61.5, "ωB97M(2)": 87.5}}}, {"species": "MoO2(CH3C(O)CHC(CH2)O)", "spin_in_ωB97M-V": "singlet", "in_PBE0-D3(BJ)": {"ligands": [{"ligand": "CH3C(O)CHC(CH2)O", "count": 1, "distances_Å": {"Mo–O": [1.872, 1.89]}, "summed_bond_order": 1.57, "intrinsic_charge_e": -0.73}, {"ligand": "O", "count": 2, "distances_Å": {"Mo–O": [1.672]}, "summed_bond_order": 1.82, "intrinsic_charge_e": -0.54}], "centre's_charge_e": {"intrinsic": 1.82, "Bader": 2.69}, "atoms_Å": "Mo 0.000 0.000 0.000; C -0.175 -3.616 1.667; H -0.013 -3.368 2.706; H -0.512 -4.609 1.410; C 0.042 -2.713 0.710; O 0.494 -1.461 1.061; C -0.141 -2.979 -0.711; H -0.427 -3.996 -0.946; C 0.006 -2.147 -1.760; C -0.224 -2.540 -3.174; H 0.681 -2.365 -3.760; H -0.505 -3.588 -3.253; H -1.016 -1.925 -3.609; O 0.402 -0.845 -1.642; O 0.899 1.377 0.301; O -1.633 0.355 0.121"}}, {"species": "Hacac", "spin_in_ωB97M-V": "singlet", "in_PBE0-D3(BJ)": {"bond_lengths_Å": {"C–H": [1.08, 1.09], "C–C": [1.37, 1.43, 1.48, 1.5], "C–O": [1.24, 1.31], "O–H": [1.01]}, "atoms_Å": "C 0.000 0.000 0.000; H -0.476 -0.890 -0.405; H 0.612 0.472 -0.772; H -0.761 0.726 0.295; C 0.854 -0.366 1.177; O 0.962 -1.556 1.515; C 1.534 0.679 1.884; H 1.426 1.707 1.572; C 2.322 0.375 2.958; C 3.066 1.385 3.753; H 2.749 1.334 4.797; H 4.133 1.155 3.729; H 2.903 2.391 3.373; O 2.478 -0.862 3.367; H 1.919 -1.421 2.735"}}], "relaxed_again_in_plane_waves": {"method": "From the same search, relaxed in rev-vdW-DF2 with the spin held, and with vibrations by finite differences. Its entropy is harmonic, at 1 bar, with softer modes raised to 50 cm⁻¹.", "species": [{"species": "MoO2(acac)2", "in_rev-vdW-DF2": {"spin": "singlet", "entropy_at_298_K_J_per_mol_K": 630, "wavenumbers_cm⁻¹_(imaginary_as_negative)": "25 36 42 46 54 65 103 104 121 152 154 162 174 187 201 210 241 242 250 252 265 293 365 397 410 431 442 534 537 543 548 645 647 649 653 770 771 930 931 934 940 942 958 1002 1002 1005 1005 1018 1018 1018 1023 1178 1179 1259 1263 1342 1343 1349 1349 1386 1390 1418 1418 1420 1420 1426 1427 1444 1445 1518 1519 1576 1594 2954 2955 2955 2955 3012 3012 3013 3014 3052 3052 3056 3057 3118 3119"}}]}, "notes_on_the_results": {"doubts": ["ωB97M-V's energy of MoO2(acac)2 → MoO(acac)2 + O is 43 kJ/mol below CCSD(T)'s 535 (both electronic), so the main value is unsure.", "The methods disagree on the spin of MoO(acac)2: the triplet is lower in r²SCAN-D4. Every value is for the singlet."]}, "run_times": ["search over shapes, conformers and spins, with the learned potential OrbMol-v2, 2 runs (30 to 31 atoms): 212 to 237 s each on 16 vCPUs (AMD EPYC, Intel Xeon).", "rev-vdW-DF2 relaxations and vibrations in plane waves, in the DFT code (31 atoms): 2,377 s on 16 vCPUs (AMD EPYC).", "single points in four functionals in plane waves, in the DFT code, 4 runs (30 to 31 atoms): 119 to 309 s each on 16 vCPUs (AMD EPYC).", "PBE0-D3(BJ) relaxations and vibrations, in the DFT code, 2 runs (30 to 31 atoms): 570 to 1,675 s each on 16 vCPUs (AMD EPYC).", "single points in four functionals, with PBE0's charges and bond orders, in the DFT code, 4 runs (30 to 31 atoms): 177 to 957 s each on 16 vCPUs (AMD EPYC).", "survey of the ways to fall apart, with the learned potential OrbMol-v2 (31 atoms): 91 s on 16 vCPUs (Intel Xeon).", "PBE0 single points without and with spin–orbit coupling, in the DFT code, 3 runs (30 to 31 atoms): 18 to 80 s each on 16 vCPUs (AMD EPYC).", "CCSD(T) in a triple-zeta basis, and MP2 in a quadruple-zeta one, in the DFT code, 4 runs (17 to 31 atoms): 81 to 104 s each on one H200.", "search over shapes, conformers and spins, with the learned potential OrbMol-v2, 4 runs (14 to 17 atoms): 24 to 98 s each on 4 vCPUs (AMD EPYC, Intel Xeon).", "PBE0-D3(BJ) relaxations and vibrations, in the DFT code, 2 runs (16 to 17 atoms): 255 to 480 s each on 8 vCPUs (AMD EPYC).", "single points in four functionals, with PBE0's charges and bond orders, in the DFT code, 2 runs (16 to 17 atoms): 114 to 201 s each on 8 vCPUs (AMD EPYC).", "PBE0 single points without and with spin–orbit coupling, in the DFT code, 2 runs (16 to 17 atoms): 22 to 80 s each on 8 vCPUs (AMD EPYC).", "single points in four functionals in plane waves, in the DFT code, 5 runs (1 to 17 atoms): 57 to 431 s each on 8 vCPUs (AMD EPYC, Intel Xeon).", "PBE0-D3(BJ) relaxations and vibrations, in the DFT code, 3 runs (1 to 15 atoms): 7 to 58 s each on 4 vCPUs (AMD EPYC).", "single points in four functionals, with PBE0's charges and bond orders, in the DFT code, 4 runs (1 to 15 atoms): 4 to 64 s each on 4 vCPUs (AMD EPYC).", "PBE0 single points without and with spin–orbit coupling, in the DFT code, 3 runs (1 to 15 atoms): 5 to 105 s each on 4 vCPUs (AMD EPYC).", "CCSD(T) in a triple-zeta basis, and MP2 in a quadruple-zeta one, in the DFT code, 3 runs (14 to 16 atoms): 53 to 469 s each on 16 vCPUs (AMD EPYC).", "CCSD(T) in a triple-zeta basis, and MP2 in a quadruple-zeta one, in the DFT code (1 atoms): 3 s on 4 vCPUs (AMD EPYC).", "search for a saddle point, with the learned potential OrbMol-v2, 2 runs (31 atoms): 424 to 668 s each on 16 vCPUs (AMD EPYC).", "PBE0-D3(BJ) saddle search and vibrations, in the DFT code (31 atoms): 256 s on 16 vCPUs (AMD EPYC)."]}